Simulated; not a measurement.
{"step": "Hf(NH3)I* → Hf(NH2)(HI)*", "face": "HfN(100)", "about": "Part of a network of reactions for the thermal atomic layer deposition of HfN on itself. The slab was cut from the crystal at rev-vdW-DF2's lattice (a = 4.529 Å), and is 6.9 Å thick, with its lowest 50% of atoms held and Hf and N outermost. In rev-vdW-DF2 it had the lowest surface energy of 6 endings with the film's own formula, of 6 low-index faces that aren't polar, each in its smallest cell. In rev-vdW-DF2's tests of this slab with Cl, CO and an adatom, a finer k-mesh than the energies' moved an energy of adsorption by up to 0.02 eV (1.1%), a wider cell (where the site was the same) by 0.01 eV (0.6%), and more held layers by 0.07 eV (3.0%), where the percentages are of those energies' mean size. Its low work function can bring the program's warning of density in the vacuum, but 7.5 Å more vacuum moved the energies of NH₃, NH₂ and Br by at most 0.001 eV (0.1% of their binding). Vibrations are taken on a rigid slab, so by the reduced mass the stretch of a bond to one of its N, other than H's, can be a quarter or more too low.", "method": "Plane-wave PAW DFT in our DFT code. rev-vdW-DF2 made the structures and vibrations, from starts that learned potentials proposed, and r²SCAN+rVV10, optB88-vdW and RPBE are single points on those structures. optB88-vdW is close kin to rev-vdW-DF2, so their agreement shows little, and RPBE has no dispersion, so it binds large fragments too weakly. A star marks what is adsorbed. Each fragment is alone in its cell on a clean face, where a film that grows is crowded and rough. Energies are electronic, with no zero-point energy unless they say so. The slab is Hf40N40, with its lowest 40 atoms held, in a cell of 1.03 nm² by 25 Å, with a dipole correction. Its k-mesh is 2×2 shifted for structures and 3×3 for energies, which are extrapolated from a Gaussian smearing of 0.2 eV. Each energy had a search for lower electronic states. rev-vdW-DF2's also tested for a magnet, and the other methods have spin only where it found one. Wavenumbers are with the slab held still, so by the reduced mass the stretch of a bond to one of its atoms is too low, by up to about half where that atom is much the lighter. Reactants and products are each at their lowest found, and apart, from runs that aren't among those timed here. Atoms count as bonded within 1.22 times the sum of their covalent radii plus 0.1 Å, and hollows of different stacking aren't told apart.", "search": "The learned potential PET-MAD began 36 scans and 80 guesses with the bonds half made, and refined the lowest. Another learned potential climbed from 32 copies of the lowest tops. DFT tried 1 of the lowest paths, and a lower one may exist. Moves between sites and conformers are taken to be faster than the step. One calculator jumped between all these structures, which is the likely cause of any warning on its trajectory's energy.", "known_errors": ["Against 15 barriers of small molecules on Ru, Rh, Ir and NiAl, derived from measurements (three are those of functionals that match molecular beams, one of them RPBE), the mean absolute error was 0.41 eV (46% of the mean size) in rev-vdW-DF2, 0.50 (55%) in r²SCAN+rVV10, 0.35 (39%) in optB88-vdW and 0.16 (18%) in RPBE. On average rev-vdW-DF2 put the 7 from the gas 0.56 eV (77%) too low, the 5 splittings on the surface 0.29 eV (31%) too low and the 3 recombinations 0.28 eV (22%) too high. In rev-vdW-DF2, 29 differences between them of over 0.2 eV (0.87 on average) were 58% off, and 86% had the right sign. So rev-vdW-DF2 missed our pass mark (0.2 eV and 25%, with differences under 50% off and 85% right in sign). RPBE met it. Trends between faces are barely tested. No measured case had a halogen, a precursor or a large ligand, or was on Mo or a silicide.", "In all 26 whole reactions that were checked against tabulated enthalpies (of metal halides, carbonyls and RuO₄), all four methods put the way from the gaseous precursor to the film too far uphill, by a mean 1.6 to 1.9 eV a molecule (47% to 57% of the mean size). Their spread doesn't show this error, and how it's shared among the steps is unknown.", "A random 162 steps were searched again on PET-MAD alone, about three times as hard and from another seed. In rev-vdW-DF2 its top was over 0.1 eV lower (about 14% of a typical barrier) in 24, and that much higher in 11. Only 10 of the lower ones were converged saddles that lead to the products, and those were at most 0.5 eV lower.", "As a test of the program alone, VASP made r²SCAN+rVV10 single points on the same structures for 1099 steps of smaller fragments without spin. Its barriers differed from our DFT code's by a mean 0.004 eV (0.6% of their mean size), and by at most 0.03."], "outcome": "On the lowest proposed path DFT couldn't converge this step's saddle, so the barrier is only an estimate, which may be too high or too low. The top is no stationary point: DFT relaxed it with its reacting coordinates held where PET-MAD's path was highest, and with springs on any other bond within the adsorbate that was about to part. ", "in_rev-vdW-DF2": {"apart": {"Hf(NH3)I*": "Hf to 4 Hf and 1 N; I to 1 Hf"}, "at_the_top": {"bonds_to_the_slab_Å": {"Hf1–N(s)": [2.09], "Hf1–Hf(s)": [3.1, 3.11, 3.13, 3.15], "I2–Hf(s)": [3.19], "N3–Hf(s)": [2.29]}, "own_bonds_Å": {"Hf1–I2": 2.8, "Hf1–N3": 2.15, "N3–H4": 1.03, "I2–H5": 2.05, "N3–H6": 1.03}, "bader_charge_e": -0.28, "bader_charges_e": {"Hf1": 1.07, "I2": -0.44, "N3": -1.34, "H4": 0.34, "H5": -0.25, "H6": 0.35}, "work_function_eV": {"clean": 2.87, "with_it": 3.62}, "d_band_centre_of_the_bonded_atoms_when_clean_eV": 1.44, "moment_of_the_cell_μB": 0.71, "largest_move_of_a_slab_atom_Å": 0.14, "wavenumbers_cm-1": "551i 249i 24 45 68 73 134 136 165 334 447 478 596 628 744 1454 3312 3391"}}, "notes": ["Hf(NH2)(HI)* has no energy, as it relaxed to Hf(NH2)I* + H*."], "run_times": ["a search for a fragment's poses with the learned potential PET-MAD (86 atoms): 637 s on 16 vCPUs (Intel Xeon).", "a search for a step's saddles with the learned potential PET-MAD (86 atoms): 2,865 s on 16 vCPUs (AMD EPYC).", "rev-vdW-DF2 search for a saddle and its ends in our DFT code, with the learned potential PET-MAD choosing the steps (86 atoms): 1,761 s on 16 vCPUs (AMD EPYC).", "rev-vdW-DF2 relaxation of a slab in our DFT code (80 atoms): 41 s on 16 vCPUs (AMD EPYC).", "rev-vdW-DF2 single point on a slab in our DFT code, with a search for lower electronic states, 3 runs (80 to 86 atoms): 50 to 1,150 s each on 16 vCPUs (AMD EPYC, Intel Xeon).", "r²SCAN+rVV10 single point on a slab in our DFT code, with a search for lower electronic states, 2 runs (80 to 86 atoms): 185 to 916 s each on 16 vCPUs (AMD EPYC).", "optB88-vdW single point on a slab in our DFT code, with a search for lower electronic states, 2 runs (80 to 86 atoms): 68 to 596 s each on 16 vCPUs (AMD EPYC, Intel Xeon).", "RPBE single point on a slab in our DFT code, with a search for lower electronic states, 2 runs (80 to 86 atoms): 60 to 315 s each on 16 vCPUs (AMD EPYC).", "searches for saddles and their ends with a learned potential, and not DFT (86 atoms): 29 s on one shared H100.", "rev-vdW-DF2 force constants of an adsorbate by finite differences in our DFT code (86 atoms): 1,261 s on 16 vCPUs (AMD EPYC)."]}